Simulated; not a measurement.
{"material": "amorphous Ge₂₇As₂₀Te₅₃", "nominal_atomic_percent": {"As": 20.0, "Ge": 27.0, "Te": 53.0}, "how_its_cells_were_made": "A learned potential (a NEP) cooled 6 melts of about 100 atoms (starting temperature 1200 K) at 0.7 K/ps, under 0.3 GPa, and another, PET-MAD, annealed them. VASP, in r²SCAN+rVV10 without spin, then relaxed each glass's atoms and volume at 0 K. The melts were cooled under a load, which was chosen to bring six trial glasses near their measured densities. So fast a quench leaves more disorder than a real glass has, and the composition may really crystallise or unmix.", "cell": "Number 2 of 6. One cell's values scatter about the glass's.", "atoms_in_the_cell": {"As": 20, "Ge": 27, "Te": 53}, "structure": {"method": "A learned potential's quench, last relaxed in r²SCAN+rVV10 by our DFT code.", "cubic_cell_side_angstrom": 14.768, "positions_angstrom": {"As": [[1.73, 8.76, 0.9], [1.15, 3.15, 10.89], [10.85, 8.7, 9.74], [4.38, 0.24, 0.02], [5.87, 3.73, 13.6], [3.89, 5.13, 13.03], [13.24, 0.24, 4.14], [6.97, 8.37, 4.12], [10.44, 4.65, 8.88], [1.87, 12.4, 0.12], [12.12, 12.63, 4.12], [0.6, 10.83, 1.6], [6.51, 3.54, 4.38], [4.34, 0.8, 12.36], [3.74, 9.96, 9.7], [5.69, 9.08, 2.11], [9.32, 7.81, 11.52], [10.05, 13.7, 3.22], [5.19, 7.91, 9.96], [13.53, 6.54, 11.02]], "Ge": [[7.69, 5.27, 14.28], [4.54, 7.1, 14.35], [0.15, 14.39, 5.85], [13.1, 14.7, 14.59], [8.44, 11.8, 2.92], [3.13, 0.58, 8.43], [12.15, 6.7, 1.7], [5.61, 2.28, 0.81], [9.43, 12.32, 11.21], [7.07, 1.15, 3.98], [6.63, 5.25, 7.78], [0.14, 7.52, 14.19], [14.39, 5.71, 8.85], [1.71, 13.62, 9.68], [2.97, 6.2, 5.88], [2.01, 8.91, 8.19], [14.63, 5.07, 14.62], [6.13, 12.59, 2.41], [13.31, 4.09, 1.84], [7.75, 1.0, 9.47], [13.58, 5.68, 5.05], [8.85, 7.98, 2.6], [13.82, 11.66, 7.34], [13.69, 10.92, 14.61], [6.05, 12.92, 9.75], [7.47, 8.93, 10.34], [8.99, 5.49, 10.73]], "Te": [[1.06, 7.62, 11.76], [0.52, 11.79, 12.7], [0.83, 0.63, 11.57], [4.49, 6.77, 2.19], [2.26, 6.23, 8.61], [8.83, 14.57, 5.37], [3.37, 9.39, 13.71], [2.36, 1.02, 5.92], [0.73, 14.69, 0.87], [5.58, 7.65, 7.4], [0.59, 2.76, 3.09], [8.99, 5.07, 6.74], [8.75, 5.43, 1.9], [11.39, 11.45, 6.39], [12.51, 8.61, 14.23], [4.98, 3.63, 6.52], [6.98, 7.67, 13.64], [7.15, 11.05, 11.87], [11.64, 10.97, 10.91], [9.9, 14.29, 12.85], [7.85, 10.59, 5.12], [0.82, 4.1, 5.56], [11.87, 2.01, 0.82], [14.55, 6.97, 2.99], [3.77, 13.12, 11.58], [14.59, 10.02, 9.25], [13.39, 4.28, 12.41], [11.79, 12.52, 0.57], [8.03, 1.66, 1.57], [12.14, 1.84, 5.93], [9.07, 10.12, 1.02], [12.51, 0.12, 11.96], [11.12, 7.97, 3.81], [6.24, 13.18, 14.66], [13.0, 7.1, 7.14], [7.0, 0.72, 11.99], [1.92, 8.76, 5.62], [9.72, 4.33, 12.95], [8.86, 13.37, 8.87], [6.58, 4.6, 10.28], [4.16, 10.94, 3.09], [4.97, 14.38, 3.83], [10.18, 2.09, 9.25], [0.89, 11.94, 5.5], [2.27, 4.03, 14.76], [5.72, 0.18, 7.76], [14.25, 3.09, 8.83], [3.48, 2.89, 9.58], [4.37, 3.29, 2.92], [11.51, 4.08, 4.47], [13.78, 14.21, 8.21], [4.87, 11.39, 7.86], [8.84, 9.36, 8.19]]}}, "density": {"method": "The volume that VASP's r²SCAN+rVV10 gave after the learned potential's quench.", "known_error": "It was about 4% under the measured density in 32 chalcogenide glasses and films.", "g_per_cm3": 5.27}, "thermal_conductivity": {"method": "Calculated by the harmonic theory of Allen and Feldman, in r²SCAN+rVV10 without spin, by our plane-wave PAW DFT code. That relaxed the cell's atoms again at its volume, to 0.003 eV/Å, and found its force constants by perturbation theory, at 300 eV and Γ. They were interpolated to 4×4×4 wavevectors. The long-ranged forces of the Born charges are left out in this cell, and the levels there are smeared by 0.05 eV. A mode's diffusivity sums its couplings to the others by the heat flux, and we gave that sum's delta function a Gaussian's standard deviation of 0.32 meV, which is four spacings of the lower half of the modes. The modes have Bose–Einstein statistics, and the structure is frozen at every temperature. Anharmonicity, the long free paths of sound waves, any electrons' heat and a film's interfaces are left out.", "known_error": "It usually reads low, and it failed its check on changes. For about 35 chalcogenide glasses and films at room temperature, it gave a median of about 0.75 of the measured value, and 0.6 to 1.15 for eight in ten. Most bulk selenides read about 0.7, as did Ge₂Sb₂Te₅, the best-measured film, while one laboratory's films and two Te-rich glasses mostly read high. It followed the changes among bulk Ge–Ga–Se glasses, but among like tellurides it did worse than assuming none. Other temperatures are unchecked, and many such glasses soften or crystallise below 600 K.", "at_300_k_w_per_m_k": 0.135, "along_x_y_and_z_at_300_k_w_per_m_k": [0.126, 0.161, 0.118], "by_temperature_w_per_m_k": {"100 K": 0.126, "150 K": 0.132, "200 K": 0.134, "250 K": 0.135, "300 K": 0.135, "400 K": 0.136, "500 K": 0.136, "600 K": 0.136}, "notes_on_the_results": {"cautions": ["Its response to a field was very uneven, or off by over 10% by the program's estimate, so it was run again without the field."]}}, "run_times": ["r²SCAN+rVV10 relaxation, perturbation theory with a field and Allen–Feldman sums in our DFT code (100 atoms): 1,127 s on 16 vCPUs (AMD EPYC).", "r²SCAN+rVV10 relaxation, perturbation theory and Allen–Feldman sums in our DFT code (100 atoms): 1,027 s on 16 vCPUs (AMD EPYC)."]}